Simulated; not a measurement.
{"conductor": "Nb (bcc)", "space_group": "Im-3m (229)", "shape": "a free-standing wire along [111]", "atoms_in_the_bare_cut's_repeat": "Nb37", "nominal_diameter_nm_at_r²SCAN's_lattice": 1.73, "series": ["The wires of Nb (bcc) along [111]"], "about": "The ballistic conductance counts the channels that are open along the current, with the atoms at rest. It's the most that this perfect periodic structure could pass, with ideal contacts, and isn't a resistivity: a real line conducts far less once it's longer than a mean free path, and roughness can scatter its surface's states most.", "method": "Plane-wave PAW DFT in VASP, in r²SCAN, PBEsol, RPBE and PBEsol+SOC, at 450 eV, with the datasets Nb_pv, about 11 Å of vacuum and no dipole correction. The structure is r²SCAN's, and in PBEsol and RPBE it's scaled evenly to that method's own bulk volume, without being relaxed again. PBEsol+SOC adds spin–orbit coupling to PBEsol's converged potential, without further self-consistency. The self-consistent run, which gives the work function, has a Gaussian smearing of 0.06 eV, and k-points that span 60 Å or more. In its fixed potential we took the bands and their slopes at 66 k-points in r²SCAN, on a mesh that is 3 times as fine near the Fermi level. Our own script then continued each level linearly across its cell of that mesh, found the chemical potential at 300 K, and averaged the number of open channels over the electrons' energies. The bulk's values are calculated likewise, along the same direction. The nominal diameter and cross-section are those of a cylinder that holds the conductor's atoms at the bulk's mean volume for an atom. The excess energy is at 0 K, over as much of the bulk crystal as its atoms make. 1 fΩ m² is 10⁻¹⁵ Ω m², and one quantum is 77.5 µS.", "structure_found_by": "Of the round cuts of about this diameter through the crystal, we took the one that breaks the fewest bonds for its girth, by a count of bonds and not by DFT. It keeps r²SCAN's bulk lattice along its axis, in the shortest repeat. PBEsol relaxed all its atoms, both as cut and from a shaken start with no symmetry. The shaken one ended no lower, to within 10 meV, so r²SCAN then relaxed the other. Longer repeats and other packings weren't searched, so it needn't be the lowest form, and a real wire might reconstruct or break up. r²SCAN's relaxation has 0.1 eV of smearing, and k-points that span 40 Å or more. With those it also tried a start with parallel moments and one with mixed signs. The cell is 0.005 eV lower with moments, so it was relaxed again with them, and the other methods start from those. Each method's final run also started from larger moments, whose state is taken, with no further relaxation, if it's over 3 meV lower. Another magnetic order may be lower still.", "tests": "Our sums gave free electrons' exact conductance within 1% in one, two and three dimensions, but they can miscount at a node or a small gap, usually upwards, unless the mesh there is very fine. Several metals' bulk conductances are within about 1% of those that a second code, our DFT code, gave by another method, and CoSi's and CuAl2's within 3%. A finer mesh moved most tested bulks' by at most about 1%. In six wires, of Cu, Ru, Mo, NiAl, CoSi and NbAs, a cutoff of 600 eV, 5 Å more vacuum or denser k-points in the self-consistent run moved r²SCAN's conductance by at most 1.3%, its excess energy by 0.2% and its work function by 0.09 eV (2%). Two other settings matter more. ", "lab_check": "The conductance hasn't been checked against measurements. The work functions missed our check, on 24 clean faces of ten elements, in films of 1.5 nm or more, against Derry, Kern and Worth's recommended values (as arXiv:1902.07811 quotes them). On average r²SCAN's were 0.28 eV (5.9%) off, PBEsol's 0.20 eV (4.2%) and RPBE's 0.41 eV (8.7%), mostly too low, where our mark was 5%. Their changes between faces were 38 to 43% off, against a mark of 35%, though about 89% had the right sign.", "doubts": ["Some of these results are doubtful; see the notes after them."], "results": {"r²SCAN": {"ballistic_conductance_along": {"[111]": {"in_quanta_of_2e2_over_h": 23.5, "per_area_of_the_cross_section_per_fOhm_m2": 0.773, "the_bulk's_per_fOhm_m2": 1.85, "over_the_bulk's": 0.418, "quanta_with_the_chemical_potential_shifted_by_eV": {"-0.2": 26.7, "-0.1": 24.5, "+0.1": 26.6, "+0.2": 23.6}, "percent_in_the_up_spin": 50, "conductivity_over_the_bulk's_if_all_states_had_one_lifetime": 0.223}}, "density_of_states_at_the_chemical_potential_per_eV_and_atom_of_the_conductor": 1.04, "the_bulk's_density_of_states": 1.43, "work_function_eV": 4.21, "excess_energy_eV_per_atom": 0.605, "excess_energy_per_nominal_surface_J_m2": 2.29, "moments_in_the_atoms'_spheres_muB": {"least": -0.16, "most": 0.12, "sum": 0.03}, "another_state_of_the_spins": {"from": "larger starting moments", "the_cell's_energy_over_the_state_above_eV": 0.0, "moments_muB": {"least": -0.24, "most": 0.24, "sum": 0.18}}}, "PBEsol": {"lengths_scaled_by": 0.9894, "ballistic_conductance_along": {"[111]": {"in_quanta_of_2e2_over_h": 25.9, "per_area_of_the_cross_section_per_fOhm_m2": 0.869, "the_bulk's_per_fOhm_m2": 1.92, "over_the_bulk's": 0.453, "quanta_with_the_chemical_potential_shifted_by_eV": {"-0.2": 29.5, "-0.1": 24.4, "+0.1": 26.8, "+0.2": 24.0}, "conductivity_over_the_bulk's_if_all_states_had_one_lifetime": 0.258}}, "density_of_states_at_the_chemical_potential_per_eV_and_atom_of_the_conductor": 1.2, "the_bulk's_density_of_states": 1.44, "work_function_eV": 4.28, "excess_energy_eV_per_atom": 0.623, "excess_energy_per_nominal_surface_J_m2": 2.41, "moments_in_the_atoms'_spheres_muB": "none"}, "RPBE": {"lengths_scaled_by": 1.0061, "ballistic_conductance_along": {"[111]": {"in_quanta_of_2e2_over_h": 25.1, "per_area_of_the_cross_section_per_fOhm_m2": 0.815, "the_bulk's_per_fOhm_m2": 1.84, "over_the_bulk's": 0.444, "quanta_with_the_chemical_potential_shifted_by_eV": {"-0.2": 28.2, "-0.1": 25.5, "+0.1": 27.0, "+0.2": 24.1}, "conductivity_over_the_bulk's_if_all_states_had_one_lifetime": 0.253}}, "density_of_states_at_the_chemical_potential_per_eV_and_atom_of_the_conductor": 1.19, "the_bulk's_density_of_states": 1.55, "work_function_eV": 4.04, "excess_energy_eV_per_atom": 0.534, "excess_energy_per_nominal_surface_J_m2": 2.0, "moments_in_the_atoms'_spheres_muB": "none"}, "PBEsol+SOC": {"lengths_scaled_by": 0.9894, "ballistic_conductance_along": {"[111]": {"in_quanta_of_2e2_over_h": 25.3, "per_area_of_the_cross_section_per_fOhm_m2": 0.851, "the_bulk's_per_fOhm_m2": 1.92, "over_the_bulk's": 0.444, "quanta_with_the_chemical_potential_shifted_by_eV": {"-0.2": 29.1, "-0.1": 24.0, "+0.1": 26.2, "+0.2": 23.9}, "conductivity_over_the_bulk's_if_all_states_had_one_lifetime": 0.249}}, "density_of_states_at_the_chemical_potential_per_eV_and_atom_of_the_conductor": 1.2, "the_bulk's_density_of_states": 1.45}}, "agreement_on_the_conductance_per_area": {"[111]": {"range_across_methods_as_percent_of_their_mean": 12, "it_is": "below the bulk's in every method"}}, "inside_the_wire": {"about": "In r²SCAN. The shares of the conductance along [111] weigh each state by its projections on the atoms' spheres, which favour d orbitals.", "a_bond_joins_atoms_of_the_ideal_cut_within_A": 3.45, "percent_of_the_bulk's_bonds_lost": 16, "mean_change_in_a_bond's_length_percent": -1.5, "widest_distance_across_between_nuclei_A": 15.7, "percent_of_atoms_that_lost_a_bond": 49, "percent_of_the_conductance_on_those": 51}, "structure_in_r²SCAN": {"repeat_A": [[2.8751, 0.0, 0.0]], "currents'_directions": {"[111]": [1.0, 0.0, 0.0]}, "atoms_A": [["Nb", 0.0, 6.825, 11.821], ["Nb", 1.919, 8.161, 14.136], ["Nb", 0.956, 9.497, 11.82], ["Nb", 0.955, 5.489, 14.136], ["Nb", 1.92, 4.153, 11.821], ["Nb", 0.956, 5.488, 9.507], ["Nb", 1.92, 8.162, 9.508], ["Nb", 0.0, 10.85, 14.145], ["Nb", 0.0, 6.825, 16.469], ["Nb", 0.0, 10.851, 9.497], ["Nb", 0.0, 2.8, 14.145], ["Nb", 0.0, 6.825, 7.174], ["Nb", 0.0, 2.8, 9.497], ["Nb", 0.906, 9.499, 16.452], ["Nb", 1.969, 12.172, 11.822], ["Nb", 1.969, 4.152, 16.452], ["Nb", 0.906, 1.478, 11.821], ["Nb", 1.969, 4.152, 7.19], ["Nb", 0.906, 9.498, 7.19], ["Nb", 1.862, 0.153, 9.527], ["Nb", 1.861, 12.149, 16.452], ["Nb", 1.014, 13.497, 14.118], ["Nb", 1.862, 8.173, 18.748], ["Nb", 1.013, 5.476, 18.747], ["Nb", 1.861, 8.173, 4.895], ["Nb", 1.014, 5.477, 4.895], ["Nb", 1.013, 1.501, 7.19], ["Nb", 1.013, 13.497, 9.526], ["Nb", 1.862, 12.149, 7.191], ["Nb", 1.013, 1.502, 16.453], ["Nb", 1.862, 0.153, 14.116], ["Nb", -0.107, 10.753, 18.625], ["Nb", 0.107, 14.682, 11.821], ["Nb", 0.107, 2.897, 18.625], ["Nb", -0.107, 10.754, 5.017], ["Nb", -0.107, -1.032, 11.821], ["Nb", 0.107, 2.897, 5.017]], "their_moments_muB": [0.0, -0.03, 0.0, 0.0, 0.0, -0.03, 0.0, 0.0, 0.03, -0.03, 0.03, 0.0, 0.03, -0.01, 0.0, -0.01, -0.01, -0.01, 0.0, -0.04, -0.03, 0.02, -0.04, -0.04, 0.02, -0.03, -0.04, 0.03, 0.03, -0.04, -0.04, 0.25, -0.26, 0.22, -0.26, 0.22, 0.25]}, "notes_on_the_results": {"doubts": ["It has moments in r²SCAN, unlike the bulk in these runs. r²SCAN tends to overestimate a metal's moments, so they may be too large or spurious.", "The methods differ by over half on the largest moment, which is part of their spread.", "Its moments gain only 5 meV, on few k-points, and weren't checked on denser ones, which removed some such gains in other wires.", "In r²SCAN two starts ended in different states of the spins. "]}, "run_times": ["r²SCAN relaxation of a bulk crystal, in VASP, 2 runs (1 atoms): 17 to 34 s each on 16 vCPUs (AMD EPYC).", "r²SCAN bands of a bulk crystal, in VASP (1 atoms): 292 s on 16 vCPUs (Intel Xeon).", "PBEsol relaxation of a bulk crystal, in VASP, 2 runs (1 atoms): 4 to 11 s each on 16 vCPUs (AMD EPYC).", "PBEsol bands of a bulk crystal, in VASP (1 atoms): 96 s on 16 vCPUs (AMD EPYC).", "RPBE relaxation of a bulk crystal, in VASP, 2 runs (1 atoms): 6 to 15 s each on 16 vCPUs (AMD EPYC, Intel Xeon).", "RPBE bands of a bulk crystal, in VASP (1 atoms): 129 s on 16 vCPUs (AMD EPYC).", "PBEsol bands with spin–orbit coupling of a bulk crystal, in VASP (1 atoms): 426 s on 16 vCPUs (AMD EPYC).", "PBEsol relaxation of a wire, in VASP, 2 runs (37 atoms): 1,743 to 3,096 s each on 32 vCPUs (AMD EPYC).", "r²SCAN relaxation of a wire, in VASP, 2 runs (37 atoms): 2,863 to 4,018 s each on 32 vCPUs (AMD EPYC).", "r²SCAN single point of a wire, in VASP, 3 runs (37 atoms): 1,873 to 3,974 s each on 32 vCPUs (AMD EPYC, Intel Xeon).", "r²SCAN bands of a wire, in VASP (37 atoms): 33,802 s on 32 vCPUs (AMD EPYC).", "r²SCAN single point of a bulk crystal, in VASP (1 atoms): 39 s on 16 vCPUs (AMD EPYC).", "PBEsol bands of a wire, in VASP (37 atoms): 15,464 s on 32 vCPUs (Intel Xeon).", "PBEsol single point of a wire, in VASP (37 atoms): 1,628 s on 32 vCPUs (AMD EPYC).", "PBEsol single point of a bulk crystal, in VASP (1 atoms): 15 s on 16 vCPUs (AMD EPYC).", "RPBE bands of a wire, in VASP (37 atoms): 11,585 s on 32 vCPUs (AMD EPYC).", "RPBE single point of a wire, in VASP (37 atoms): 2,108 s on 32 vCPUs (AMD EPYC).", "RPBE single point of a bulk crystal, in VASP (1 atoms): 20 s on 16 vCPUs (AMD EPYC).", "PBEsol bands with spin–orbit coupling of a wire, in VASP (37 atoms): 21,300 s on 32 vCPUs (Intel Xeon)."]}